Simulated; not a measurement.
{"formula": "GaAl4Sb5", "space_group": "Imm2", "property": "Pockels effect", "method": {"name": "r²SCAN perturbation theory for χ⁽²⁾, the Raman tensors and the Born charges, and r²SCAN+rVV10 finite displacements for the vibrations at Γ, in a clamped cell at 0 K and at low optical frequency", "program": "The DFT code, with our own scripts for combining those by Veithen, Gonze and Ghosez's formula", "known_error": "In our tests on three crystals whose gaps in r²SCAN are under 1.5 eV, CdSe's r was 0.9 times the measured one, GaAs's 1.4 times, and CuCl's had the wrong sign."}, "notes": ["r is in Voigt's notation, with x, y and z along a, b and c. Symmetry gives the entries that aren't listed, and all change sign in the inverted crystal.", "Each largest value is over all polarisations of the light and directions of the field. The field's sense, which isn't given, is the one that makes r positive, and its parts' signs follow that.", "A field E changes the refractive index n by −n³rE/2.", "The values leave out spin–orbit coupling.", "The remaining notes are on the crystal's structure and ground state.", "The gap in r²SCAN+rVV10 is typically 20 to 30% too narrow, by our tests.", "With spin–orbit coupling a gap in r²SCAN+rVV10 is usually too narrow, so it needn't be nearer the real one than the gap without."], "structure": {"cell": {"a": 4.35, "b": 21.729, "c": 6.142}, "sites": [["Ga", "2a", 0, 0, 0], ["Al", "4d", 0, 0.1996, 0.0005], ["Al", "4d", 0, 0.4004, 0.0001], ["Sb", "2b", 0, 0.5, 0.7476], ["Sb", "4d", 0, 0.0994, 0.7503], ["Sb", "4d", 0, 0.2999, 0.7506]], "relaxed_in": "r²SCAN+rVV10", "starting_structure": "a calculated one from the Materials Project"}, "values": {"largest_r_pm_per_V": 2.85, "largest_n3r_pm_per_V": 103, "largest_n3r_over_the_permittivity_along_the_field_pm_per_V": 8.44, "of_the_largest_r": {"light_polarised": "at θ = 55° from z and φ = 0° from x", "field": "at θ = 54° from z and φ = 0° from x", "electrons_part_pm_per_V": 3.57, "ions_part_pm_per_V": -0.72, "clamped_permittivity_along_the_field": 12.2, "vibrations_that_give_most": [{"frequency_cm-1": 317, "part_pm_per_V": -0.39, "kinetic_energy": "82% on Al and 18% on Sb"}, {"frequency_cm-1": 320, "part_pm_per_V": -0.14, "kinetic_energy": "85% on Al and 15% on Sb"}, {"frequency_cm-1": 209, "part_pm_per_V": -0.14, "kinetic_energy": "61% on Ga and 39% on Sb"}]}, "r_pm_per_V": {"r13": -2.47, "r51": -2.43, "r42": 2.31, "r23": 2.3, "r33": -0.12}, "electrons_parts_pm_per_V": {"r13": -3.07, "r51": -3.09, "r42": 2.95, "r23": 2.96, "r33": -0.08}, "ions_parts_pm_per_V": {"r13": 0.6, "r51": 0.66, "r42": -0.64, "r23": -0.65, "r33": -0.04}, "refractive_indices_for_light_polarised": {"along a": 3.315, "along b": 3.298, "along c": 3.303}}, "ground_state": {"method": "r²SCAN+rVV10", "program": "dft", "energy_above_hull_meV_per_atom": 1, "magnetic_order": "none"}, "notes_on_the_results": {"notes": ["The electrons' response keeps r²SCAN's own gap, which is about 1.4 eV on its k-mesh, though a mesh can miss the band edges. The cell is clamped, as above its acoustic resonances, so the part that a piezoelectric strain adds is left out.", "The product n³r is largest for about the same light and field as r.", "The ratio of n³r to the clamped permittivity along the field is largest for about the same light and field as r."]}, "run_times": {"this_property": ["r²SCAN DFPT Raman tensors and χ⁽²⁾ with their ground state (10 atoms, 48 k-points, 384-point k-mesh for the density and further k-points of its own for the field's response): 9.7 min on 16 vCPUs (AMD EPYC).", "r²SCAN+rVV10 finite-difference Γ-point phonons with their ground state (10 atoms, 64 k-points): 90 s on 16 vCPUs (Intel Xeon).", "r²SCAN DFPT permittivity and Born charges with their ground state (10 atoms, 64 k-points, 432-point k-mesh for the density and further k-points of its own for the field's response): 61 s on 16 vCPUs (Intel Xeon).", "Together these used 3.3 vCPU-hours."]}}